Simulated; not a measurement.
{"title": "Infrared bands before and after a step. Co-reactant's ligand exchange, on β-Si₃N₄(0001) with 6.0 NH₂ and 6.0 NH per nm²: first HfCl₄ binds at N–H and loses Cl as HCl; and in this step N₂H₄ replaces the grafted group's Cl with NHNH₂, releasing HCl", "sort": "co-reactant's ligand exchange", "process": "Steps of this sort occur in a co-reactant's half-cycle of atomic layer deposition. These molecules and this surface are one of many combinations that were calculated for comparison, and need not be a working process.", "equation": "N–HfCl₃* + N₂H₄ → N–HfCl₂(NHNH₂)* + HCl", "notation": "A star marks what is bound to the surface. The atoms before a grafted atom count the surface's hydrogens that its ligands have taken, and it may be bonded to more.", "surface": "β-Si₃N₄(0001) with 6.0 NH₂ and 6.0 NH per nm², carrying the product of N–H* + HfCl₄ → N–HfCl₃* + HCl. Its Hf atom is bonded to one N and three NH₂ of the face's own", "molecules": ["HfCl₄, hafnium tetrachloride", "N₂H₄, hydrazine", "HCl, hydrogen chloride"], "series": [{"series": "on several surfaces: first HfCl₄ binds at X–H and loses Cl as HCl; and in this step N₂H₄ replaces the grafted group's Cl with NHNH₂, releasing HCl", "what_changes": "the surface", "here": "β-Si₃N₄(0001) with 6.0 NH₂ and 6.0 NH per nm²"}, {"series": "on β-Si₃N₄(0001) with 6.0 NH₂ and 6.0 NH per nm²: first MCl₄ binds at N–H and loses Cl as HCl; and in this step N₂H₄ replaces the grafted group's Cl with NHNH₂, releasing HCl", "what_changes": "the central atom M", "here": "Hf"}, {"series": "on β-Si₃N₄(0001) with 6.0 NH₂ and 6.0 NH per nm²: first HfL₄ binds at N–H and loses L as HL; and in this step N₂H₄ replaces the grafted group's L with NHNH₂, releasing HL", "what_changes": "the ligand L", "here": "Cl"}, {"series": "on β-Si₃N₄(0001) with 6.0 NH₂ and 6.0 NH per nm²: first HfCl₄ binds at N–H and loses Cl as HCl; and in this step HY replaces the grafted group's Cl with Y, releasing HCl", "what_changes": "the molecule HY", "here": "N₂H₄"}], "method": {"structures": "The slab was cut from the bulk crystal, with five atomic planes. Its lowest layers are held at the bulk's places, and their cut bonds are capped with H. Its top was annealed with the learned potential PET-MAD-S 1.6, and r²SCAN+rVV10 then chose among several forms. The cell has r²SCAN+rVV10's own lattice constants. The crystal's own narrow channels run straight through the slab, to its held back. A learned potential (or in a few steps a rule) proposed the step's product, and r²SCAN+rVV10 in our DFT code relaxed it and the surface before the step. Lower forms may exist. The periodic cell is 13.16 by 13.16 Å at 120°, with about 10 Å of vacuum along z. For this record each method relaxed all but the 60 held atoms again, in that same cell, by our quasi-Newton optimiser on VASP's forces, to 0.015 eV/Å unless a doubt says otherwise.", "dft": "Plane-wave PAW DFT in VASP 6.6.1, with a cutoff of 520 eV, the Γ point alone, Gaussian smearing of 0.01 eV, a dipole correction, and no spin unless a note says so. A value is r²SCAN+rVV10's unless it names another method.", "vibrations": "Each method's force constants are from central differences of its forces, at ±0.03 Å, or ±0.015 Å for an H on C, N, O, F or another H. Only the atoms whose positions are listed move: the added and the reacting groups, some other groups whose bond to H the step stretches, shortens or turns, and some of the atoms that hold them. The others are held in place, and atoms that a translation of the slab relates share their constants.", "bands": "A band gathers nearby modes with one assignment, and gives their summed intensity and their mean wavenumber, weighted by the intensities of r²SCAN+rVV10's modes. Another method's modes, and those with every moving H replaced by D, are matched by overlap, and left out where that is poor. Modes under 300 cm⁻¹ aren't given, nor the slab's own, nor most that are dark because like groups move out of phase. A band's coupling is the kinetic energy that the held neighbours would have as free masses, as a share of its own. It's stated from 4%, where the band is less sure, and the band is left out from 8%, or from 30% for a ligand's own motion. Some that are given still lie among the slab's own phonons, and would mix with them.", "assignments": "Our code makes the assignments, by each bond's share of the potential energy and the bends' kinetic energies. Shares are rough for bends, and for bonds in a ring or a bridge, so a name with a share under half is unsure too. “On” lists a group's bonded neighbours, and a dash says nothing of a bond's order. Symmetric and antisymmetric compare a bridge's bonds to like atoms, and otherwise the like bonds of the atom that is named first. A group is called hydrogen-bonded if its H points towards a C, N, O or F within 2.2 Å, and weakly so within 2.6 Å. Those limits are 2.3 and 2.9 Å for a heavier chalcogen or halogen, and 1.8 and 2.05 Å for a hydride. A force constant is the Cartesian one between the bond's two atoms, along the bond, and not a valence one.", "intensities": "An intensity is the usual double-harmonic one, per mole of cells, for only the named directions of the field. The normal one is from the slope of the whole cell's dipole, so it includes the slab's screening, and is that for a field in the vacuum. That slope is found from the forces in fields of ±0.1 V/Å in PBEsol, and otherwise from the displacements. The in-plane one sums both directions, from PBEsol's Born charges by perturbation theory, with no dipole correction. These are rough on so few k-points, and what their sum misses zero by is taken off the slab's own heavy atoms. ", "anharmonicity": "“With anharmonicity” is an estimate for stretches of H, which takes each bond as a Morse oscillator whose exponent is from DFT's forces at ±0.06 Å, with one exponent for all of a carbon's H. It's rough for hydrogen-bonded groups."}, "known_errors": ["Against 27 measured bands of groups on oxides and nitrides, mostly as powders or films, r²SCAN+rVV10's wavenumbers (with anharmonicity for stretches of H, and otherwise harmonic) are a median 1.5% off, or 27 cm⁻¹, with 11 too high. 25 are within 6%, and the worst is 9% off. Of 24 differences of 20 cm⁻¹ or more between like bands, 19 have the right sign, and their median error is 60%. 2 more measured bands couldn't be matched with a calculated one. 1 hadn't finished, and couldn't turn the verdict. That missed our marks, which were a median of 2.5%, nine in ten within 6%, four signs in five, and differences to 50%.", "Intensities weren't checked on surfaces. In 21 measured bands of 8 small gases, r²SCAN+rVV10's are a median 18% off, and lie between 0.7 and 1.6 times the measured ones, which are themselves unsure by 10 to 20%.", "On 10 structures, letting one more shell of atoms move moved the bands above 1200 cm⁻¹ by a median of under 0.1% (at most 0.9%), and moved or split the lower ones by a median 0.7% (at most 7.4%). The former's intensities of over 10 km/mol changed by a median of under 1% (at most 87%).", "On 10 structures, a cutoff of 800 eV with finer grids (or on a metal a finer k-mesh and semicore shells) moved the bands above 1200 cm⁻¹ by a median 0.4% (at most 0.9%), and moved or split the lower ones by a median 0.2% (at most 2.1%). The former's intensities of over 10 km/mol changed by a median 3% (at most 25%).", "Wavenumbers are unscaled, and are for this one structure at rest, with its periodic images moving in phase. Overtones, Fermi resonances, line widths, temperature, other conformers and sites, and coupling to groups that are held are all left out."], "before_the_step": {"moving_atoms": "HfSi₅N₆H₉Cl₃", "modes_given": "27 of 72", "bands": [{"assignment": "antisymmetric N–H stretch of NH₂ on Si", "at": "N132", "modes": 1, "harmonic_per_cm": {"r²SCAN+rVV10": 3641, "rev-vdW-DF2": 3526, "PBEsol": 3547}, "with_anharmonicity_per_cm": 3483, "harmonic_with_D_per_cm": 2684, "normal_intensity_km_per_mol": {"r²SCAN+rVV10": 1.7, "rev-vdW-DF2": 1.4, "PBEsol": 2.6}, "bond_Å": {"r²SCAN+rVV10": 1.008, "rev-vdW-DF2": 1.018, "PBEsol": 1.019}, "force_constant_eV_per_Å2": 43.1}, {"assignment": "antisymmetric N–H stretch of weakly hydrogen-bonded NH₂ on Hf and Si", "at": "N133", "modes": 1, "harmonic_per_cm": {"r²SCAN+rVV10": 3559, "rev-vdW-DF2": 3447, "PBEsol": 3452}, "with_anharmonicity_per_cm": 3397, "harmonic_with_D_per_cm": 2623, "bond_Å": {"r²SCAN+rVV10": 1.013, "rev-vdW-DF2": 1.023, "PBEsol": 1.025}, "force_constant_eV_per_Å2": 41.1, "hydrogen_bond": "2.49 Å from H to Cl or N"}, {"assignment": "symmetric N–H stretch of NH₂ on Si", "at": "N132", "modes": 1, "harmonic_per_cm": {"r²SCAN+rVV10": 3549, "rev-vdW-DF2": 3438, "PBEsol": 3453}, "with_anharmonicity_per_cm": 3392, "harmonic_with_D_per_cm": 2568, "bond_Å": {"r²SCAN+rVV10": 1.008, "rev-vdW-DF2": 1.018, "PBEsol": 1.019}, "force_constant_eV_per_Å2": 43.0}, {"assignment": "less bonded N–H stretch of hydrogen-bonded NH₂ on Hf and Si", "at": "N143", "modes": 1, "harmonic_per_cm": {"r²SCAN+rVV10": 3474, "rev-vdW-DF2": 3365, "PBEsol": 3369}, "with_anharmonicity_per_cm": 3313, "harmonic_with_D_per_cm": 2543, "normal_intensity_km_per_mol": {"r²SCAN+rVV10": 0.0, "rev-vdW-DF2": 0.0, "PBEsol": 0.2}, "bond_Å": {"r²SCAN+rVV10": 1.017, "rev-vdW-DF2": 1.027, "PBEsol": 1.029}, "force_constant_eV_per_Å2": 39.4, "hydrogen_bond": "2.51 Å from H to Cl"}, {"assignment": "antisymmetric N–H stretch of hydrogen-bonded NH₂ on Hf and Si", "at": "N151", "modes": 1, "harmonic_per_cm": {"r²SCAN+rVV10": 3468, "rev-vdW-DF2": 3352, "PBEsol": 3322}, "with_anharmonicity_per_cm": 3301, "harmonic_with_D_per_cm": 2549, "bond_Å": {"r²SCAN+rVV10": 1.019, "rev-vdW-DF2": 1.029, "PBEsol": 1.034}, "force_constant_eV_per_Å2": 38.7, "hydrogen_bond": "2.11 Å from H to N"}, {"assignment": "symmetric N–H stretch of weakly hydrogen-bonded NH₂ on Hf and Si", "at": "N133", "modes": 1, "harmonic_per_cm": {"r²SCAN+rVV10": 3458, "rev-vdW-DF2": 3349, "PBEsol": 3331}, "with_anharmonicity_per_cm": 3295, "harmonic_with_D_per_cm": 2501, "normal_intensity_km_per_mol": {"r²SCAN+rVV10": 0.0, "rev-vdW-DF2": 0.1, "PBEsol": 1.2}, "bond_Å": {"r²SCAN+rVV10": 1.014, "rev-vdW-DF2": 1.024, "PBEsol": 1.027}, "force_constant_eV_per_Å2": 40.5, "hydrogen_bond": "2.35 Å from H to Cl or N"}, {"assignment": "symmetric N–H stretch of hydrogen-bonded NH₂ on Hf and Si", "at": "N151", "modes": 1, "harmonic_per_cm": {"r²SCAN+rVV10": 3379, "rev-vdW-DF2": 3267, "PBEsol": 3244}, "with_anharmonicity_per_cm": 3209, "harmonic_with_D_per_cm": 2446, "bond_Å": {"r²SCAN+rVV10": 1.021, "rev-vdW-DF2": 1.031, "PBEsol": 1.033}, "force_constant_eV_per_Å2": 38.2, "hydrogen_bond": "2.29 Å from H to Cl"}, {"assignment": "N–H stretch of weakly hydrogen-bonded NH on two Si", "at": "N100", "modes": 1, "harmonic_per_cm": {"r²SCAN+rVV10": 3366, "rev-vdW-DF2": 3240, "PBEsol": 3158}, "with_anharmonicity_per_cm": 3192, "harmonic_with_D_per_cm": 2459, "bond_Å": {"r²SCAN+rVV10": 1.023, "rev-vdW-DF2": 1.034, "PBEsol": 1.041}, "force_constant_eV_per_Å2": 37.6, "hydrogen_bond": "2.26 Å from H to N"}, {"assignment": "N–H stretch of hydrogen-bonded NH₂ on Hf and Si", "at": "N143", "modes": 1, "harmonic_per_cm": {"r²SCAN+rVV10": 3320, "rev-vdW-DF2": 3208, "PBEsol": 3163}, "with_anharmonicity_per_cm": 3144, "harmonic_with_D_per_cm": 2412, "bond_Å": {"r²SCAN+rVV10": 1.026, "rev-vdW-DF2": 1.036, "PBEsol": 1.041}, "force_constant_eV_per_Å2": 36.2, "hydrogen_bond": "2.21 Å from H to Cl"}, {"assignment": "scissor of NH₂ on Hf and Si", "at": "N133 N143 N151", "modes": 3, "harmonic_per_cm": {"r²SCAN+rVV10": 1564, "rev-vdW-DF2": 1521, "PBEsol": 1494}, "range_per_cm": [1549, 1570], "harmonic_with_D_per_cm": 1156}, {"assignment": "scissor of NH₂ on Si", "at": "N132", "modes": 1, "harmonic_per_cm": {"r²SCAN+rVV10": 1554, "rev-vdW-DF2": 1509, "PBEsol": 1474}, "harmonic_with_D_per_cm": 1170}, {"assignment": "bend of NH on two Si", "at": "N100", "modes": 1, "harmonic_per_cm": {"r²SCAN+rVV10": 1212, "rev-vdW-DF2": 1186, "PBEsol": 1187}, "harmonic_with_D_per_cm": 1005}, {"assignment": "antisymmetric Si–N stretch of N on Hf and two Si", "at": "N97", "share_percent": 66, "modes": 1, "harmonic_per_cm": {"r²SCAN+rVV10": 1045, "rev-vdW-DF2": 1015, "PBEsol": 1032}, "harmonic_with_D_per_cm": 1044, "bond_Å": {"r²SCAN+rVV10": 1.704, "rev-vdW-DF2": 1.714, "PBEsol": 1.708}, "force_constant_eV_per_Å2": 19.1}, {"assignment": "twist of NH₂ on Hf and Si", "at": "N143 N151", "share_percent": 67, "mixed_with": "wag of NH₂ on Hf and Si (17%)", "modes": 2, "harmonic_per_cm": {"r²SCAN+rVV10": 972, "rev-vdW-DF2": 953, "PBEsol": 946}, "range_per_cm": [964, 978], "harmonic_with_D_per_cm": 743}, {"assignment": "wag of NH₂ on Hf and Si", "at": "N143", "share_percent": 65, "mixed_with": "twist of NH₂ on Hf and Si (23%)", "modes": 1, "harmonic_per_cm": {"r²SCAN+rVV10": 950, "rev-vdW-DF2": 925}}, {"assignment": "wag of NH₂ on Hf and Si", "at": "N151", "modes": 1, "harmonic_per_cm": {"r²SCAN+rVV10": 909, "rev-vdW-DF2": 895}}, {"assignment": "rock of NH₂ on Hf and Si", "at": "N133", "share_percent": 40, "mixed_with": "twist of NH₂ on Hf and Si (39%)", "coupling_percent": 4, "modes": 1, "harmonic_per_cm": {"r²SCAN+rVV10": 851, "rev-vdW-DF2": 831, "PBEsol": 826}, "normal_intensity_km_per_mol": {"r²SCAN+rVV10": 0.4, "rev-vdW-DF2": 1.0, "PBEsol": 12}}, {"assignment": "rock of NH₂ on Si", "at": "N132", "share_percent": 60, "coupling_percent": 4, "modes": 1, "harmonic_per_cm": {"r²SCAN+rVV10": 811, "rev-vdW-DF2": 794, "PBEsol": 797}, "harmonic_with_D_per_cm": 687}, {"assignment": "Si–N stretch of NH₂ on Hf and Si", "at": "N133 N143 N151", "share_percent": 53, "mixed_with": "motion of the slab's own bonds (11%)", "modes": 5, "harmonic_per_cm": {"r²SCAN+rVV10": 790, "rev-vdW-DF2": 771, "PBEsol": 783}, "range_per_cm": [768, 841], "by_field_per_cm": {"normal": 829, "in_plane": 784}, "harmonic_with_D_per_cm": 760, "bond_Å": {"r²SCAN+rVV10": 1.758, "rev-vdW-DF2": 1.771, "PBEsol": 1.764}, "force_constant_eV_per_Å2": 16.4}, {"assignment": "wag of NH₂ on Hf and Si", "at": "N133", "share_percent": 78, "coupling_percent": 6, "modes": 1, "harmonic_per_cm": {"r²SCAN+rVV10": 741, "rev-vdW-DF2": 721, "PBEsol": 701}, "harmonic_with_D_per_cm": 568}], "strongest_left_out_for_their_coupling": ["Si–N stretch of NH₂ on Si", "rock of NH₂ on Hf and Si", "wag of NH₂ on Si", "symmetric Si–N stretch of NH on two Si", "antisymmetric Si–N stretch of NH on two Si", "Hf–N stretch of NH₂ on Hf and Si"]}, "after_the_step": {"moving_atoms": "HfSi₅N₈H₁₂Cl₂", "modes_given": "38 of 84", "bands": [{"assignment": "antisymmetric N–H stretch of weakly hydrogen-bonded NH₂ on Si", "at": "N132", "modes": 1, "harmonic_per_cm": {"r²SCAN+rVV10": 3604, "rev-vdW-DF2": 3489, "PBEsol": 3482}, "with_anharmonicity_per_cm": 3444, "harmonic_with_D_per_cm": 2655, "bond_Å": {"r²SCAN+rVV10": 1.01, "rev-vdW-DF2": 1.02, "PBEsol": 1.022}, "force_constant_eV_per_Å2": 42.0, "hydrogen_bond": "2.43 Å from H to Cl or N"}, {"assignment": "antisymmetric N–H stretch of weakly hydrogen-bonded NH₂ on Hf and Si", "at": "N133 N151", "modes": 2, "harmonic_per_cm": {"r²SCAN+rVV10": 3547, "rev-vdW-DF2": 3432, "PBEsol": 3437}, "range_per_cm": [3531, 3565], "with_anharmonicity_per_cm": 3386, "harmonic_with_D_per_cm": 2609, "bond_Å": {"r²SCAN+rVV10": 1.014, "rev-vdW-DF2": 1.024, "PBEsol": 1.025}, "force_constant_eV_per_Å2": 40.8, "hydrogen_bond": "2.33 Å from H to N"}, {"assignment": "symmetric N–H stretch of weakly hydrogen-bonded NH₂ on Si", "at": "N132", "modes": 1, "harmonic_per_cm": {"r²SCAN+rVV10": 3524, "rev-vdW-DF2": 3412, "PBEsol": 3397}, "with_anharmonicity_per_cm": 3364, "harmonic_with_D_per_cm": 2550, "bond_Å": {"r²SCAN+rVV10": 1.01, "rev-vdW-DF2": 1.02, "PBEsol": 1.022}, "force_constant_eV_per_Å2": 42.0, "hydrogen_bond": "2.44 Å from H to Cl or N"}, {"assignment": "antisymmetric N–H stretch of NH₂ on Hf and N", "at": "N164", "modes": 1, "harmonic_per_cm": {"r²SCAN+rVV10": 3506, "rev-vdW-DF2": 3387, "PBEsol": 3401}, "with_anharmonicity_per_cm": 3336, "harmonic_with_D_per_cm": 2592, "bond_Å": {"r²SCAN+rVV10": 1.016, "rev-vdW-DF2": 1.026, "PBEsol": 1.027}, "force_constant_eV_per_Å2": 39.6}, {"assignment": "antisymmetric N–H stretch of hydrogen-bonded NH₂ on Hf and Si", "at": "N143", "modes": 1, "harmonic_per_cm": {"r²SCAN+rVV10": 3490, "rev-vdW-DF2": 3379, "PBEsol": 3403}, "with_anharmonicity_per_cm": 3329, "harmonic_with_D_per_cm": 2561, "normal_intensity_km_per_mol": {"r²SCAN+rVV10": 0.1, "rev-vdW-DF2": 0.0, "PBEsol": 0.0}, "bond_Å": {"r²SCAN+rVV10": 1.017, "rev-vdW-DF2": 1.027, "PBEsol": 1.028}, "force_constant_eV_per_Å2": 39.6}, {"assignment": "N–H stretch of NH on Hf and N", "at": "N163", "modes": 1, "harmonic_per_cm": {"r²SCAN+rVV10": 3465, "rev-vdW-DF2": 3358, "PBEsol": 3388}, "with_anharmonicity_per_cm": 3297, "harmonic_with_D_per_cm": 2538, "normal_intensity_km_per_mol": {"r²SCAN+rVV10": 0.0, "rev-vdW-DF2": 0.0, "PBEsol": 0.3}, "bond_Å": {"r²SCAN+rVV10": 1.016, "rev-vdW-DF2": 1.025, "PBEsol": 1.025}, "force_constant_eV_per_Å2": 41.0}, {"assignment": "symmetric N–H stretch of weakly hydrogen-bonded NH₂ on Hf and Si", "at": "N133 N151", "modes": 2, "harmonic_per_cm": {"r²SCAN+rVV10": 3442, "rev-vdW-DF2": 3326, "PBEsol": 3304}, "range_per_cm": [3416, 3446], "by_field_per_cm": {"normal": 3418, "in_plane": 3444}, "with_anharmonicity_per_cm": 3278, "harmonic_with_D_per_cm": 2492, "bond_Å": {"r²SCAN+rVV10": 1.017, "rev-vdW-DF2": 1.028, "PBEsol": 1.03}, "force_constant_eV_per_Å2": 39.6, "hydrogen_bond": "2.31 Å from H to Cl or N"}, {"assignment": "N–H stretch of weakly hydrogen-bonded NH on two Si", "at": "N100", "modes": 1, "harmonic_per_cm": {"r²SCAN+rVV10": 3430, "rev-vdW-DF2": 3322, "PBEsol": 3309}, "with_anharmonicity_per_cm": 3263, "harmonic_with_D_per_cm": 2506, "bond_Å": {"r²SCAN+rVV10": 1.019, "rev-vdW-DF2": 1.029, "PBEsol": 1.031}, "force_constant_eV_per_Å2": 39.1, "hydrogen_bond": "2.67 Å from H to Cl"}, {"assignment": "symmetric N–H stretch of NH₂ on Hf and N", "at": "N164", "modes": 1, "harmonic_per_cm": {"r²SCAN+rVV10": 3404, "rev-vdW-DF2": 3289, "PBEsol": 3297}, "with_anharmonicity_per_cm": 3233, "harmonic_with_D_per_cm": 2454, "normal_intensity_km_per_mol": {"r²SCAN+rVV10": 0.0, "rev-vdW-DF2": 0.2, "PBEsol": 0.3}, "bond_Å": {"r²SCAN+rVV10": 1.015, "rev-vdW-DF2": 1.026, "PBEsol": 1.027}, "force_constant_eV_per_Å2": 39.6}, {"assignment": "symmetric N–H stretch of hydrogen-bonded NH₂ on Hf and Si", "at": "N143", "modes": 1, "harmonic_per_cm": {"r²SCAN+rVV10": 3344, "rev-vdW-DF2": 3221, "PBEsol": 3153}, "with_anharmonicity_per_cm": 3173, "harmonic_with_D_per_cm": 2425, "bond_Å": {"r²SCAN+rVV10": 1.023, "rev-vdW-DF2": 1.034, "PBEsol": 1.04}, "force_constant_eV_per_Å2": 37.3, "hydrogen_bond": "2.06 Å from H to N"}, {"assignment": "scissor of NH₂ on Hf and N", "at": "N164", "share_percent": 76, "mixed_with": "scissor of NH₂ on Hf and Si (16%)", "modes": 1, "harmonic_per_cm": {"r²SCAN+rVV10": 1622, "rev-vdW-DF2": 1573, "PBEsol": 1549}, "harmonic_with_D_per_cm": 1195}, {"assignment": "scissor of NH₂ on Si", "at": "N132", "modes": 1, "harmonic_per_cm": {"r²SCAN+rVV10": 1575, "rev-vdW-DF2": 1532, "PBEsol": 1512}, "harmonic_with_D_per_cm": 1183}, {"assignment": "scissor of NH₂ on Hf and Si", "at": "N133 N143 N151", "modes": 3, "harmonic_per_cm": {"r²SCAN+rVV10": 1565, "rev-vdW-DF2": 1520, "PBEsol": 1493}, "range_per_cm": [1558, 1566], "harmonic_with_D_per_cm": 1159}, {"assignment": "bend of NH on Hf and N", "at": "N163", "share_percent": 68, "mixed_with": "twist of NH₂ on Hf and N (18%)", "modes": 1, "harmonic_per_cm": {"r²SCAN+rVV10": 1374, "rev-vdW-DF2": 1329, "PBEsol": 1314}, "harmonic_with_D_per_cm": 1043, "normal_intensity_km_per_mol": {"r²SCAN+rVV10": 1.6, "rev-vdW-DF2": 1.8, "PBEsol": 2.0}}, {"assignment": "bend of NH on two Si", "at": "N100", "modes": 1, "harmonic_per_cm": {"r²SCAN+rVV10": 1176, "rev-vdW-DF2": 1143, "PBEsol": 1126}, "harmonic_with_D_per_cm": 997}, {"assignment": "twist of NH₂ on Hf and N", "at": "N164", "share_percent": 49, "mixed_with": "rock of NH₂ on Hf and N (31%); bend of NH on Hf and N (18%)", "modes": 1, "harmonic_per_cm": {"r²SCAN+rVV10": 1160, "rev-vdW-DF2": 1126, "PBEsol": 1125}, "harmonic_with_D_per_cm": 861, "normal_intensity_km_per_mol": {"r²SCAN+rVV10": 1.9, "rev-vdW-DF2": 1.8, "PBEsol": 4.0}}, {"assignment": "antisymmetric Si–N stretch of N on Hf and two Si", "at": "N97", "share_percent": 66, "modes": 1, "harmonic_per_cm": {"r²SCAN+rVV10": 1053, "rev-vdW-DF2": 1024, "PBEsol": 1041}, "harmonic_with_D_per_cm": 1053, "bond_Å": {"r²SCAN+rVV10": 1.699, "rev-vdW-DF2": 1.709, "PBEsol": 1.703}, "force_constant_eV_per_Å2": 19.9}, {"assignment": "twist of NH₂ on Hf and Si", "at": "N143", "share_percent": 35, "mixed_with": "N–N stretch of NH₂ on Hf and N (21%); wag of NH₂ on Hf and N (18%)", "modes": 2, "harmonic_per_cm": {"r²SCAN+rVV10": 1032, "rev-vdW-DF2": 1009, "PBEsol": 1015}, "range_per_cm": [1032, 1043], "by_field_per_cm": {"normal": 1038, "in_plane": 1032}}, {"assignment": "wag of NH₂ on Hf and Si", "at": "N143", "share_percent": 73, "modes": 1, "harmonic_per_cm": {"r²SCAN+rVV10": 922, "rev-vdW-DF2": 903, "PBEsol": 873}}, {"assignment": "wag of NH₂ on Hf and N", "at": "N164", "share_percent": 48, "mixed_with": "N–N stretch of NH₂ on Hf and N (28%)", "modes": 1, "harmonic_per_cm": {"r²SCAN+rVV10": 897, "rev-vdW-DF2": 874, "PBEsol": 861}, "harmonic_with_D_per_cm": 716}, {"assignment": "Si–N stretch of NH₂ on Si", "at": "N132", "share_percent": 70, "mixed_with": "motion of the slab's own bonds (16%)", "modes": 1, "harmonic_per_cm": {"r²SCAN+rVV10": 895, "rev-vdW-DF2": 869, "PBEsol": 879}, "harmonic_with_D_per_cm": 842, "bond_Å": {"r²SCAN+rVV10": 1.705, "rev-vdW-DF2": 1.717, "PBEsol": 1.712}, "force_constant_eV_per_Å2": 22.9}, {"assignment": "twist of NH₂ on Hf and Si", "at": "N133 N151", "share_percent": 57, "mixed_with": "rock of NH₂ on Hf and Si (25%)", "modes": 2, "harmonic_per_cm": {"r²SCAN+rVV10": 885, "rev-vdW-DF2": 866, "PBEsol": 856}, "range_per_cm": [881, 914], "harmonic_with_D_per_cm": 716, "normal_intensity_km_per_mol": {"r²SCAN+rVV10": 0.9, "rev-vdW-DF2": 7.5, "PBEsol": 1.7}}, {"assignment": "rock of NH₂ on Si", "at": "N132", "share_percent": 60, "coupling_percent": 7, "modes": 1, "harmonic_per_cm": {"r²SCAN+rVV10": 850, "rev-vdW-DF2": 831, "PBEsol": 829}, "harmonic_with_D_per_cm": 699, "normal_intensity_km_per_mol": {"r²SCAN+rVV10": 0.4, "rev-vdW-DF2": 8.1, "PBEsol": 10}}, {"assignment": "wag of NH₂ on Hf and Si", "at": "N151", "share_percent": 65, "mixed_with": "Si–N stretch of NH₂ on Hf and Si (17%)", "modes": 1, "harmonic_per_cm": {"r²SCAN+rVV10": 825, "rev-vdW-DF2": 818, "PBEsol": 805}}, {"assignment": "Si–N stretch of NH₂ on Hf and Si", "at": "N133 N143 N151", "share_percent": 62, "modes": 4, "harmonic_per_cm": {"r²SCAN+rVV10": 803, "rev-vdW-DF2": 776, "PBEsol": 787}, "range_per_cm": [770, 839], "by_field_per_cm": {"normal": 834, "in_plane": 797}, "harmonic_with_D_per_cm": 788, "bond_Å": {"r²SCAN+rVV10": 1.759, "rev-vdW-DF2": 1.772, "PBEsol": 1.765}, "force_constant_eV_per_Å2": 16.6}, {"assignment": "wag of NH₂ on Hf and Si", "at": "N133", "share_percent": 66, "coupling_percent": 4, "modes": 1, "harmonic_per_cm": {"r²SCAN+rVV10": 751, "rev-vdW-DF2": 736, "PBEsol": 719}, "harmonic_with_D_per_cm": 577}, {"assignment": "rock of NH₂ on Hf and N", "at": "N164", "share_percent": 49, "mixed_with": "twist of NH₂ on Hf and N (30%)", "coupling_percent": 8, "modes": 1, "harmonic_per_cm": {"r²SCAN+rVV10": 571, "rev-vdW-DF2": 564, "PBEsol": 575}, "harmonic_with_D_per_cm": 424, "normal_intensity_km_per_mol": {"r²SCAN+rVV10": 0.2, "rev-vdW-DF2": 0.2, "PBEsol": 0.7}}, {"assignment": "Hf–N stretch of NH on Hf and N", "at": "N163", "share_percent": 42, "mixed_with": "rock of NH₂ on Hf and Si (22%)", "coupling_percent": 21, "modes": 1, "harmonic_per_cm": {"r²SCAN+rVV10": 473, "rev-vdW-DF2": 457, "PBEsol": 464}, "bond_Å": {"r²SCAN+rVV10": 2.138, "rev-vdW-DF2": 2.154, "PBEsol": 2.143}, "force_constant_eV_per_Å2": 10.3}, {"assignment": "Hf–N stretch of NH₂ on Hf and N", "at": "N164", "share_percent": 50, "mixed_with": "symmetric Hf–N stretch of NH₂ on Hf and Si (18%)", "coupling_percent": 17, "modes": 1, "harmonic_per_cm": {"r²SCAN+rVV10": 317, "rev-vdW-DF2": 313, "PBEsol": 319}, "harmonic_with_D_per_cm": 290, "bond_Å": {"r²SCAN+rVV10": 2.295, "rev-vdW-DF2": 2.304, "PBEsol": 2.285}, "force_constant_eV_per_Å2": 5.2}], "strongest_left_out_for_their_coupling": ["wag of NH₂ on Si", "symmetric Si–N stretch of NH on two Si", "antisymmetric Si–N stretch of NH on two Si", "bend of NH on two Si", "rock of NH₂ on Hf and Si", "twist of NH₂ on Hf and Si"]}, "difference_spectrum": {"about": "r²SCAN+rVV10's harmonic spectrum of the moving groups alone, after the step less before, for a field along the normal, with Gaussian lines 20 cm⁻¹ wide at half height. These are its largest peaks above 1110 cm⁻¹ that come from the bands given, each as the km/mol of one line of the same height. A band that only shifts makes a loss beside a gain, though one of the two can be too low or too weak to be listed. Gases aren't included. Nor are any groups that were held, whose intensities can change by as much or more, as an adsorbate screens or turns them.", "peaks": [{"per_cm": 3604, "mostly": "antisymmetric N–H stretch of weakly hydrogen-bonded NH₂ on Si"}, {"per_cm": 3554, "mostly": "antisymmetric N–H stretch of weakly hydrogen-bonded NH₂ on Hf and Si"}, {"per_cm": 3527, "mostly": "antisymmetric N–H stretch of weakly hydrogen-bonded NH₂ on Hf and Si"}, {"per_cm": 3468, "mostly": "antisymmetric N–H stretch of hydrogen-bonded NH₂ on Hf and Si"}, {"per_cm": 3423, "mostly": "N–H stretch of weakly hydrogen-bonded NH on two Si"}, {"per_cm": 3371, "mostly": "N–H stretch of weakly hydrogen-bonded NH on two Si"}, {"per_cm": 3344, "mostly": "symmetric N–H stretch of hydrogen-bonded NH₂ on Hf and Si"}, {"per_cm": 3320, "mostly": "N–H stretch of hydrogen-bonded NH₂ on Hf and Si"}, {"per_cm": 1622, "mostly": "scissor of NH₂ on Hf and N"}, {"per_cm": 1572, "mostly": "scissor of NH₂ on Hf and Si"}, {"per_cm": 1551, "mostly": "scissor of NH₂ on Si"}, {"per_cm": 1212, "mostly": "bend of NH on two Si"}], "held_groups": "By PBEsol's forces in fields of ±0.1 V/Å, and with each bond as a local mode, the held bonds' stretches' summed normal intensity goes from 125 to 119 km/mol for 17 N–H."}, "run_times": ["r²SCAN+rVV10 relaxation in VASP, after a rough warm-up in PBEsol, 2 runs (162 to 166 atoms): 613 to 1,913 s each on 32 vCPUs (AMD EPYC, Intel Xeon).", "r²SCAN+rVV10 force constants and dipole derivatives by finite differences in VASP, after a rough warm-up in PBEsol, 20 runs (162 to 166 atoms): 1,195 to 8,334 s each on 32 vCPUs (AMD EPYC, Intel Xeon).", "rev-vdW-DF2 relaxation in VASP, after a rough warm-up in PBEsol, 2 runs (162 to 166 atoms): 1,890 to 3,009 s each on 16 vCPUs (AMD EPYC).", "rev-vdW-DF2 force constants and dipole derivatives by finite differences in VASP, after a rough warm-up in PBEsol, 16 runs (162 to 166 atoms): 973 to 11,390 s each on 16 vCPUs (AMD EPYC, Intel Xeon).", "PBEsol relaxation in VASP, after a rough warm-up in PBEsol, 2 runs (162 to 166 atoms): 739 to 1,063 s each on 16 vCPUs (AMD EPYC).", "PBEsol force constants and dipole derivatives by finite differences in VASP, after a rough warm-up in PBEsol, 16 runs (162 to 166 atoms): 585 to 5,914 s each on 16 vCPUs (AMD EPYC, Intel Xeon).", "PBEsol Born charges by perturbation theory in VASP, after a rough warm-up in PBEsol, 2 runs (162 to 166 atoms): 2,171 to 4,438 s each on 16 vCPUs (AMD EPYC, Intel Xeon).", "PBEsol forces in two fields along the normal in VASP, after a rough warm-up in PBEsol, 2 runs (162 to 166 atoms): 464 to 558 s each on 16 vCPUs (AMD EPYC)."]}